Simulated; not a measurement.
{"material": "amorphous SiO₂/largely crystalline HfO₂ with an oxide layer of 75% Sn and 25% Y", "family": "dipole layers between amorphous silica and largely crystalline hafnia", "design": {"dopant": "Sn", "codopant": "Y", "share": 25}, "added_cations_1e14_per_cm2": {"Sn": 5.44, "Y": 1.81}, "method": "Learned potentials made this structure. NEP89 quenched the two films, and PET-MAD relaxed them, and then, with every mass set to 25 u, melted the middle of the stack at 5000 K, held it at 3200 K for 4.5 ps, cooled it to 1400 K in 9 ps and then to 100 K, and relaxed it. r²SCAN at 500 eV (PAW, Γ point, dipole correction) then relaxed it for up to 12 steps, towards 0.12 eV/Å. Atoms tagged 0 stayed where the potentials put them, and those tagged 2 moved as one body. The undoped stacks' and crystalline oxides' values were calculated beforehand in the DFT code, with the same PAW files. A threshold shift is the vacuum step of a blank, which is the same stack with a layer of HfO₂, less this stack's.", "check_against_measurements": "This method missed its check: for six elements, differences between mean shifts were 0.32 V off, where 0.25 was allowed and predicting no change gives 0.44. That supports a large change's direction, and not its size. The other quantities are unchecked. No measured shift was compared for Sn. Measured with Y alone, in other stacks: −0.14 V for 0.1 nm of its oxide, and −0.22 V for 0.7 nm (Zheng et al., IEEE Transactions on Electron Devices, 2022).", "limits": "There is no silicon channel, gate metal or fixed charge, and the layer was put at the interface by hand. The potentials have no explicit long-range electrostatics. PET-MAD's energies favour large dipoles more than r²SCAN's do, so it probably exaggerates differences between layers. The slab's free faces can set its gap. The melt's height is fixed by an assumed volume for each oxide, which the added thickness mostly repeats.", "note": "This is one small glass. Its step scatters from glass to glass by 0.6 to 1.2 V, depending on the layer, so only the mean of many is a prediction. A state's shares are as the DFT code divides it among the atoms, and another division would give other shares.", "zero_of_the_shifts": "The blank only adds HfO₂ to HfO₂, which should shift nothing, yet its vacuum step lies 0.26 ± 0.05 V from that of the stack with no layer, for an unknown cause. So the zero of these shifts is unsure by about that much, and those from the blank were mostly more negative than the measured ones. This layer's mean shift is negative from the blank and positive from the stack with no layer, so the calculation doesn't show which way it moves a threshold.", "threshold_shift_of_all_cells_V": {"mean": -0.056, "standard_error": 0.067, "cells": 123, "mean_from_the_stack_with_no_layer": 0.187}, "r2SCAN": {"vacuum_step_hafnia_less_silica_eV": -1.917, "slab_gap_eV": 0.211, "highest_filled_state_shares": {"O": 0.94, "Si": 0.06, "Hf": 0.0, "Sn": 0.0, "Y": 0.0}, "lowest_empty_state_shares": {"O": 0.6, "Si": 0.02, "Hf": 0.03, "Sn": 0.33, "Y": 0.02}, "threshold_shift_V": 1.121, "largest_force_left_eV_per_angstrom": 0.119, "dopants": {"Sn": {"effective_coordination_number": 5.34, "oxygen_bond_angstrom": 2.039, "share_of_its_oxygens_on_Si": 0.21, "share_of_its_oxygens_on_Hf": 0.71}, "Y": {"effective_coordination_number": 4.84, "oxygen_bond_angstrom": 2.269, "share_of_its_oxygens_on_Si": 0.42, "share_of_its_oxygens_on_Hf": 0.58}}, "Si_O_Si_bridges": 43, "oxygens_on_one_Si": 9, "O_O_bonds": 0}, "structure_from_the_learned_potentials": {"cell_angstrom": [10.5, 10.5, 29.0], "elements": "O Si O O Si O O O Si O O O Si Si O O Si O O Si Si Si O O O O O O O Si Si O O Si O Si Si O Si O O O O O O O Si O O Si O Si O Si O Si O O O Si O O O Si O O Si Si O O O O O O Hf O O Hf O Hf O Hf O O Hf O O O O O O Hf O O Hf Hf O O Hf O Hf O O O O O O Hf Hf Hf O Hf O Hf Hf O Hf O O O O Hf O O O Hf Hf O O Hf O O O Hf O O Hf O O O Hf O O O O O O Sn O O O Y O O O O Sn Sn O O O Sn O O Sn Sn Y", "tags": "11101001111001111000000001101101110011010000100011111010011010010000101122212222121121212211212111112211211111222112112211221221122212111222122111111111111111111111111", "positions_angstrom": [[9.437, 10.042, 15.039], [7.889, 9.819, 14.523], [6.187, 6.45, 8.89], [5.727, 4.44, 7.225], [3.484, 9.49, 13.669], [9.86, 3.636, 5.825], [4.069, 10.345, 7.564], [8.023, 8.139, 10.605], [0.728, 2.021, 11.841], [6.928, 4.044, 9.704], [3.948, 6.673, 16.295], [3.89, 1.062, 5.221], [5.192, 7.603, 6.009], [6.177, 1.201, 10.784], [5.47, 5.762, 13.921], [3.78, 5.379, 9.426], [2.92, 6.238, 10.582], [2.062, 2.992, 5.574], [9.553, 6.292, 5.983], [6.739, 4.906, 8.383], [4.602, 10.347, 6.019], [10.162, 10.208, 6.451], [0.714, 2.523, 7.762], [4.682, 3.587, 5.137], [3.867, 2.398, 7.48], [7.909, 9.14, 13.03], [2.193, 1.428, 12.211], [0.279, 1.008, 5.654], [8.912, 2.371, 8.986], [8.118, 8.276, 9.056], [3.622, 2.554, 5.86], [3.618, 6.201, 12.057], [4.866, 1.551, 11.71], [7.013, 8.777, 11.766], [6.201, 0.14, 6.186], [4.479, 6.776, 8.853], [4.826, 6.841, 12.949], [0.396, 1.493, 10.31], [4.22, 1.172, 8.506], [3.224, 0.904, 9.787], [7.399, 4.626, 5.249], [4.439, 8.884, 5.311], [8.222, 4.952, 7.696], [5.248, 6.187, 5.215], [5.69, 1.36, 9.218], [1.017, 6.368, 7.691], [5.783, 4.693, 5.632], [9.318, 7.638, 8.319], [10.3, 5.793, 12.842], [0.225, 4.94, 11.524], [3.494, 9.808, 12.076], [3.43, 0.799, 11.403], [10.08, 1.673, 12.91], [8.778, 4.847, 6.15], [7.473, 0.944, 14.378], [7.301, 9.563, 6.689], [8.658, 9.953, 5.91], [1.052, 3.608, 11.872], [4.243, 8.05, 13.895], [10.303, 7.266, 7.075], [7.486, 2.106, 11.14], [10.142, 0.188, 8.005], [4.367, 7.405, 7.38], [8.254, 3.23, 10.198], [7.586, 9.566, 8.292], [0.325, 8.695, 6.421], [10.347, 1.604, 8.773], [0.586, 2.57, 6.146], [1.333, 5.872, 10.712], [6.732, 8.081, 6.286], [6.456, 10.119, 11.061], [3.567, 7.657, 9.906], [8.748, 9.346, 21.848], [5.248, 6.624, 22.048], [1.749, 8.098, 23.433], [7.006, 5.141, 20.137], [3.49, 1.702, 23.857], [10.495, 0.261, 22.327], [5.241, 4.094, 21.851], [10.495, 5.51, 22.334], [9.07, 5.028, 18.011], [5.25, 8.097, 23.438], [3.559, 5.219, 20.132], [8.632, 1.981, 19.528], [6.996, 0.26, 22.334], [0.803, 1.34, 15.612], [6.994, 1.699, 23.862], [5.417, 1.803, 19.147], [10.498, 9.393, 23.8], [1.746, 6.623, 22.046], [6.866, 5.73, 16.595], [8.843, 3.922, 19.8], [1.745, 1.374, 22.041], [8.983, 10.343, 18.14], [8.742, 2.846, 23.438], [1.748, 9.129, 19.697], [3.42, 7.872, 19.85], [7.058, 7.892, 20.048], [7.21, 1.203, 18.362], [1.719, 5.394, 18.169], [1.742, 2.845, 23.435], [7.001, 9.393, 23.811], [1.698, 7.964, 17.873], [6.406, 3.414, 15.458], [3.498, 6.953, 23.857], [6.203, 0.796, 16.701], [4.6, 9.77, 18.06], [5.144, 3.774, 19.575], [10.418, 1.362, 18.613], [3.433, 6.479, 18.295], [10.494, 1.698, 23.858], [3.496, 5.51, 22.332], [8.747, 6.624, 22.046], [5.312, 1.686, 15.28], [1.737, 3.997, 19.653], [8.745, 1.376, 22.045], [0.065, 6.623, 18.277], [0.038, 0.006, 20.216], [3.5, 9.396, 23.809], [10.499, 6.951, 23.862], [10.441, 5.338, 20.131], [8.767, 9.089, 19.719], [5.253, 9.344, 21.852], [5.246, 1.372, 22.048], [3.595, 1.486, 16.629], [8.749, 8.097, 23.435], [6.995, 5.509, 22.336], [0.062, 7.976, 19.848], [9.233, 3.917, 14.996], [3.495, 0.26, 22.331], [6.986, 4.142, 23.812], [1.752, 9.345, 21.848], [3.283, 2.718, 19.64], [5.242, 2.848, 23.437], [6.963, 10.375, 19.997], [0.184, 2.814, 20.045], [5.24, 8.894, 19.782], [8.736, 4.096, 21.854], [7.0, 6.95, 23.863], [1.742, 4.094, 21.852], [7.174, 6.467, 18.526], [10.488, 4.142, 23.808], [3.491, 4.145, 23.809], [7.04, 3.423, 18.368], [1.624, 4.478, 15.147], [7.015, 8.877, 15.458], [4.607, 4.698, 17.867], [5.046, 5.029, 15.738], [4.525, 10.466, 14.478], [8.856, 2.094, 16.855], [2.129, 9.362, 14.502], [5.083, 8.678, 16.168], [10.471, 6.938, 16.067], [1.306, 2.817, 17.864], [3.457, 10.414, 20.252], [8.733, 7.632, 18.178], [9.452, 1.68, 14.828], [3.617, 1.007, 18.556], [3.953, 3.371, 15.158], [5.929, 7.609, 12.002], [1.638, 0.098, 18.195], [0.027, 5.463, 14.766], [5.42, 7.411, 18.244], [9.338, 4.315, 10.809], [7.958, 3.962, 16.591], [2.145, 2.806, 16.026], [0.792, 9.391, 16.089]]}, "structure_after_r2SCAN": {"cell_angstrom": [10.5, 10.5, 29.0], "elements": "O Si O O Si O O O Si O O O Si Si O O Si O O Si Si Si O O O O O O O Si Si O O Si O Si Si O Si O O O O O O O Si O O Si O Si O Si O Si O O O Si O O O Si O O Si Si O O O O O O Hf O O Hf O Hf O Hf O O Hf O O O O O O Hf O O Hf Hf O O Hf O Hf O O O O O O Hf Hf Hf O Hf O Hf Hf O Hf O O O O Hf O O O Hf Hf O O Hf O O O Hf O O Hf O O O Hf O O O O O O Sn O O O Y O O O O Sn Sn O O O Sn O O Sn Sn Y", "tags": "11101001111001111000000001101101110011010000100011111010011010010000101122212222121121212211212111112211211111222112112211221221122212111222122111111111111111111111111", "positions_angstrom": [[9.435, 9.828, 14.796], [7.86, 9.608, 14.396], [6.166, 6.426, 8.905], [5.727, 4.44, 7.225], [3.458, 9.309, 13.469], [9.86, 3.636, 5.825], [4.069, 10.345, 7.564], [7.998, 8.058, 10.557], [0.75, 2.002, 11.774], [6.886, 3.992, 9.678], [3.927, 6.425, 16.007], [3.89, 1.062, 5.221], [5.192, 7.603, 6.009], [6.16, 1.117, 10.795], [5.451, 5.583, 13.64], [3.738, 5.349, 9.285], [2.81, 6.157, 10.399], [2.062, 2.992, 5.574], [9.553, 6.292, 5.983], [6.739, 4.906, 8.383], [4.602, 10.347, 6.019], [10.162, 10.208, 6.451], [0.714, 2.523, 7.762], [4.682, 3.587, 5.137], [3.867, 2.398, 7.48], [7.762, 8.834, 12.972], [2.215, 1.455, 12.219], [0.279, 1.008, 5.654], [8.888, 2.307, 8.992], [8.116, 8.265, 9.023], [3.622, 2.554, 5.86], [3.487, 6.01, 11.889], [4.868, 1.453, 11.767], [6.911, 8.617, 11.655], [6.201, 0.14, 6.186], [4.479, 6.776, 8.853], [4.739, 6.643, 12.697], [0.469, 1.472, 10.259], [4.22, 1.172, 8.506], [3.214, 0.961, 9.778], [7.399, 4.626, 5.249], [4.439, 8.884, 5.311], [8.222, 4.952, 7.696], [5.248, 6.187, 5.215], [5.679, 1.318, 9.241], [1.017, 6.368, 7.691], [5.783, 4.693, 5.632], [9.318, 7.638, 8.319], [10.255, 5.805, 12.688], [0.162, 4.904, 11.392], [3.386, 9.742, 11.914], [3.407, 0.784, 11.375], [10.052, 1.562, 12.738], [8.778, 4.847, 6.15], [7.469, 0.722, 14.147], [7.301, 9.563, 6.689], [8.658, 9.953, 5.91], [0.994, 3.598, 11.836], [4.18, 7.851, 13.654], [10.303, 7.266, 7.075], [7.449, 2.044, 11.134], [10.142, 0.188, 8.005], [4.367, 7.405, 7.38], [8.194, 3.167, 10.174], [7.586, 9.566, 8.292], [0.325, 8.695, 6.421], [10.347, 1.604, 8.773], [0.586, 2.57, 6.146], [1.232, 5.808, 10.54], [6.732, 8.081, 6.286], [6.411, 10.025, 11.042], [3.503, 7.613, 9.878], [8.78, 9.065, 21.526], [5.28, 6.342, 21.725], [1.781, 7.817, 23.111], [7.028, 4.896, 19.824], [3.522, 1.421, 23.535], [10.527, -0.02, 22.005], [5.274, 3.813, 21.528], [10.527, 5.229, 22.012], [9.066, 4.804, 17.703], [5.282, 7.816, 23.116], [3.587, 4.959, 19.816], [8.649, 1.74, 19.226], [7.028, -0.022, 22.012], [0.772, 1.13, 15.384], [7.026, 1.418, 23.54], [5.452, 1.557, 18.889], [10.53, 9.112, 23.478], [1.778, 6.342, 21.723], [6.849, 5.521, 16.29], [8.866, 3.674, 19.484], [1.777, 1.093, 21.719], [9.03, 10.11, 17.814], [8.774, 2.565, 23.116], [1.78, 8.882, 19.391], [3.451, 7.629, 19.554], [7.086, 7.635, 19.747], [7.232, 0.966, 18.047], [1.74, 5.162, 17.881], [1.775, 2.564, 23.112], [7.034, 9.112, 23.488], [1.735, 7.731, 17.59], [6.392, 3.229, 15.121], [3.53, 6.672, 23.535], [6.169, 0.709, 16.414], [4.653, 9.547, 17.746], [5.172, 3.526, 19.26], [10.445, 1.13, 18.32], [3.45, 6.232, 18.006], [10.527, 1.418, 23.536], [3.528, 5.229, 22.01], [8.779, 6.343, 21.724], [5.289, 1.498, 14.947], [1.754, 3.743, 19.34], [8.777, 1.095, 21.723], [0.087, 6.377, 17.988], [0.058, -0.254, 19.897], [3.532, 9.115, 23.486], [10.532, 6.67, 23.539], [10.462, 5.074, 19.814], [8.797, 8.842, 19.397], [5.286, 9.063, 21.53], [5.278, 1.091, 21.726], [3.592, 1.285, 16.324], [8.781, 7.816, 23.113], [7.027, 5.228, 22.013], [0.094, 7.726, 19.547], [9.214, 3.728, 14.721], [3.527, -0.021, 22.009], [7.018, 3.861, 23.49], [1.784, 9.064, 21.525], [3.305, 2.471, 19.3], [5.274, 2.566, 23.114], [6.999, 10.114, 19.666], [0.201, 2.558, 19.759], [5.272, 8.641, 19.471], [8.769, 3.815, 21.532], [7.032, 6.668, 23.54], [1.775, 3.813, 21.529], [7.199, 6.24, 18.22], [10.52, 3.86, 23.486], [3.523, 3.864, 23.486], [7.044, 3.184, 18.057], [1.589, 4.275, 14.915], [7.044, 8.726, 15.438], [4.616, 4.445, 17.546], [5.03, 4.804, 15.429], [4.568, 10.216, 14.25], [8.832, 1.894, 16.573], [2.142, 9.189, 14.352], [5.056, 8.42, 15.89], [10.474, 6.738, 15.842], [1.293, 2.616, 17.569], [3.497, 10.163, 19.93], [8.758, 7.4, 17.884], [9.428, 1.469, 14.607], [3.666, 0.768, 18.238], [3.919, 3.164, 14.834], [5.807, 7.45, 11.746], [1.672, -0.129, 17.898], [0.005, 5.273, 14.54], [5.43, 7.166, 17.951], [9.275, 4.257, 10.753], [7.922, 3.758, 16.285], [2.129, 2.585, 15.735], [0.756, 9.15, 15.88]]}, "run_times": ["melt and quench of 2 cells with the learned potential PET-MAD, 64 runs (167 atoms): 2,192 to 5,399 s each on 4 vCPUs (AMD EPYC, Intel Xeon).", "r²SCAN relaxation, 127 runs (167 atoms): 117 to 1,279 s each on 16 vCPUs (AMD EPYC, Intel Xeon).", "HSE06 single point, 4 runs (167 atoms): 496 to 995 s each on 16 vCPUs (AMD EPYC, Intel Xeon)."]}